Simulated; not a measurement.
{"film": "amorphous Ga₂O₃", "defect": "an oxygen vacancy", "method": "Plane-wave PAW DFT in VASP 6.6.1, with the potentials In_d, Ga_d_GW, Zn, O and H, at 450 eV, in a periodic amorphous cell of about 72 metal atoms, made self-consistent at the one k-point (¼, ¼, ¼). Each run begins with a rough one in PBEsol, which in a charged cell gives a BRMIX warning, as it starts from neutral atoms. Every run is a single point at a structure that r²SCAN relaxed in our DFT code, in a cell that a learned potential had quenched. A defect's structure is a minimum from a search about one site. It needn't be the lowest there, nor its charge the stable one. The cell has one defect for about 100 O, and a uniform background cancels any charge. Its O are matched to the perfect film's by the least movement, which also names any vacant site, and a distance from the defect is from the nearest of that site and its H. r²SCAN and LAK are meta-GGAs, and HSE06 is a screened hybrid. A quadrupole coupling, as NMR sees it, is C_Q = eQV_zz/h, where V_zz is the largest principal value in size of the electric field gradient at the nucleus, with the atoms at rest and no spin. η is that tensor's asymmetry, from 0 to 1, and near 1 the sign of C_Q means little. Q is 2.85783 for ²H, −25.58 for ¹⁷O, 772 for ¹¹⁵In, 107 for ⁷¹Ga and 122 for ⁶⁷Zn, in mb (Pyykkö, Mol. Phys. 116, 1328, 2018), the last good to 8%. The cores are frozen, so their polarisation is left out. The atoms described are any H, any hydroxyl's O, the nearest metal to any H on metal and, where electrons are trapped, the nearby metal or pair of metals whose spheres gain most s electrons in r²SCAN. Beside an H, those must also match the metals that hold the electrons in our DFT code. If that leaves no O or no metal, the most changed one is added, which is that within 4 Å whose 1s level the defect moves most, up or down. In, Ga and Zn count as bonded to O within 2.65, 2.35 and 2.5 Å, and to H within 2.45, 2.2 and 2.25, and H to O within 1.3.", "film's_making": "The film is modelled by 8 cubic, periodic and stoichiometric cells of 180 atoms, with no surface and no hydrogen of their own. A learned potential cooled each from a melt, at 10 K/ps from 1,900 to 700 K, at no pressure. r²SCAN relaxed the cells to zero pressure, though a cube keeps a shear stress of about 1 GPa, and aged them: it put a vacancy (neutral, and +2) or a proton at each O, or a hydride beside each metal atom, relaxed, undid that and relaxed again, and kept any form that was over 0.04 eV lower with no O–O or metal–metal bond. A wider search can still find lower ones. A sputtered or ALD film isn't made so, and its structure may differ.", "known_errors": "Against PySCF's r²SCAN with all electrons in 11 small molecules, the gradients at In, Ga and Zn were on average 10 to 12% too small with the usual potentials, and 2 to 4% with semicore ones, which free the next s and p shells. With either they were about 4% too small at O, and 3% too large at H. In four cells of amorphous InGaZnO₄, semicore potentials raised In's by 10%, Ga's by 9% and Zn's by 4%. No value here is corrected for that. In five defects' cells with the usual potentials, a cutoff of 600 eV or four k-points moved an element's in r²SCAN by under 1% on average. No larger cell was tried, and no second code has repeated a film.", "lab_check": "Against seven measured couplings of Zn, Ga and O in crystalline oxides and hydroxides, r²SCAN's median miss was 20%, which misses our bar of 15%, LAK's 20% and HSE06's 18%. r²SCAN's were 20 to 26% too small at three Ga, 43% at the one Zn, and up to 17% too large at three O. With semicore potentials, which we tried afterwards, its median miss was 18%. We found none at In or H, or in a film.", "series": "Quadrupole couplings: oxygen vacancies in amorphous Ga₂O₃", "cell": {"name": "cell 4, site 168", "atoms_with_no_defect": "Ga72 O108", "side_Å": 12.82, "film's_density_g/cm³": 5.26}, "charge": "0", "metals_about_the_vacant_site_in_the_perfect_film": "Ga3", "atoms_within_4_Å_of_the_defect_or_described_below,_by_their_numbers_in_this_cell,_xyz_in_Å": "the vacant site: 0.00 0.00 0.00; Ga 33: -1.45 -0.21 0.41; Ga 37: 0.47 -0.78 -1.30; O 101: 1.81 1.65 0.03; Ga 68: 1.80 0.66 1.58; O 162: 1.57 -1.19 1.77; O 115: 0.98 0.75 -2.35; O 175: 2.51 -0.80 -1.08; O 86: 0.72 -2.69 -0.79; O 90: -2.01 0.93 1.93; O 172: -2.91 0.29 -0.92; O 97: -2.54 -1.71 0.64; O 146: -0.59 -1.25 -2.90; Ga 35: 1.21 -2.89 1.02; Ga 11: 2.83 1.00 -1.43; O 103: 0.76 0.98 3.10; O 169: -1.11 -1.35 2.86; O 113: 0.11 3.27 1.32; Ga 42: -1.68 2.71 1.68; Ga 5: 0.66 -1.14 3.44; Ga 27: -2.36 -0.51 -2.81; O 73: -2.47 2.90 -0.01; O 168: -1.74 1.21 -3.21; Ga 36: 1.55 3.52 0.20", "nuclei": [{"nucleus": "¹⁷O of atom 162", "is": "the most changed O within 4 Å", "neighbours_(and_how_many_O_each_metal_has)": "Ga at 1.87 Å (4 O), Ga at 1.89 Å (4 O), Ga at 1.90 Å (5 O)", "from_the_defect_Å": 2.65, "in_the_perfect_film": "Ga at 1.86 Å (4 O), Ga at 1.87 Å (5 O), Ga at 1.93 Å (5 O)", "moved_from_there_Å": 0.1, "in_the_perfect_film_in_r²SCAN": {"C_Q_MHz": 5.79, "η": 0.55}, "C_Q_MHz": {"r²SCAN": 6.12, "LAK": 5.8, "HSE06": 6.29}, "η": {"r²SCAN": 0.71, "LAK": 0.72, "HSE06": 0.7}}, {"nucleus": "⁷¹Ga of atom 33", "is": "a metal with a share of the trapped electrons", "neighbours": "O at 1.88, 1.98 and 2.04 Å; nearest metal Ga at 2.63 Å", "from_the_defect_Å": 1.52, "in_the_perfect_film": "O at 1.82, 1.83, 1.88 and 2.00 Å; nearest metal Ga at 2.93 Å", "moved_from_there_Å": 0.35, "s_electrons_gained_in_r²SCAN": 0.13, "in_the_perfect_film_in_r²SCAN": {"C_Q_MHz": 25.8, "η": 0.5}, "C_Q_MHz": {"r²SCAN": -29.0, "LAK": -30.4, "HSE06": -30.0}, "η": {"r²SCAN": 0.73, "LAK": 0.71, "HSE06": 0.73}}, {"nucleus": "⁷¹Ga of atom 37", "is": "a metal with a share of the trapped electrons", "neighbours": "O at 1.92, 1.98, 2.00 and 2.05 Å; nearest metal Ga at 2.63 Å", "from_the_defect_Å": 1.58, "in_the_perfect_film": "O at 1.92, 1.92, 1.92, 1.93 and 1.97 Å; nearest metal Ga at 3.14 Å", "moved_from_there_Å": 0.39, "s_electrons_gained_in_r²SCAN": 0.07, "in_the_perfect_film_in_r²SCAN": {"C_Q_MHz": 16.3, "η": 0.37}, "C_Q_MHz": {"r²SCAN": -13.9, "LAK": -13.8, "HSE06": -14.4}, "η": {"r²SCAN": 0.69, "LAK": 0.82, "HSE06": 0.7}}], "other_atoms_within_4_Å": {"columns": "the atom (and its neighbours), its distance from the defect in Å, C_Q in MHz in the perfect film in r²SCAN, the same here in r²SCAN, LAK and HSE06, and η here in r²SCAN", "rows": ["O 101 (Ga3) 2.45 6.04 6.28 6.01 6.40 0.62", "Ga 68 (4 O, was 5 O) 2.48 -19.3 -17.9 -17.9 -18.7 0.93", "O 115 (Ga3) 2.65 5.65 -4.83 -4.58 -5.02 0.99", "O 175 (Ga3) 2.85 4.31 4.92 4.56 5.14 0.46", "O 86 (Ga3) 2.89 4.85 5.11 4.76 5.26 0.54", "O 90 (Ga3) 2.94 6.21 6.38 6.00 6.57 0.07", "O 172 (Ga4) 3.06 2.83 -2.90 -2.78 -2.98 0.53", "O 97 (Ga3) 3.13 4.88 4.97 4.61 5.24 0.42", "O 146 (Ga3) 3.21 6.26 3.92 3.69 4.08 0.68", "Ga 35 (4 O) 3.30 15.1 10.6 10.7 11.0 0.94", "Ga 11 (5 O, was 4 O) 3.32 13.4 -15.4 -15.6 -15.9 0.70", "O 103 (Ga3) 3.34 5.84 5.70 5.44 5.81 0.72", "O 169 (Ga3) 3.35 4.82 6.03 5.79 6.16 0.20", "O 113 (Ga3) 3.53 -5.31 -5.26 -5.04 -5.38 0.70", "Ga 42 (4 O) 3.60 -20.0 -21.7 -21.7 -22.8 0.74", "Ga 5 (5 O) 3.68 -26.2 -20.7 -20.9 -21.3 0.77", "Ga 27 (5 O) 3.71 -20.8 -25.5 -25.8 -26.4 0.33", "O 73 (Ga3) 3.81 6.16 6.13 5.74 6.33 0.24", "O 168 (Ga3) 3.84 5.86 6.08 5.72 6.25 0.46", "Ga 36 (4 O, was 5 O) 3.85 14.5 22.8 22.9 23.3 0.37"]}, "run_times": ["r²SCAN ground state, with core levels and field gradients, in VASP, 2 runs (179 to 180 atoms): 483 to 779 s each on 16 vCPUs (Intel Xeon).", "LAK ground state, with core levels and field gradients, in VASP (179 atoms): 620 s on 16 vCPUs (AMD EPYC).", "HSE06 ground state, with core levels and field gradients, in VASP (179 atoms): 2,453 s on 16 vCPUs (Intel Xeon)."]}